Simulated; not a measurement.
{"formula": "VW3(PO4)6", "space_group": "P1", "property": "band gap and magnetic moments under pressure", "method": {"name": "r²SCAN+U (U = 1 eV on V and 3 eV on W), from cells of slightly less and more volume with the shape and atoms relaxed, at 0 K", "program": "dft", "known_error": "In our tests of r²SCAN on nine mostly stiff crystals without moments, the gap's dE/d ln V was on average 1.0 eV from the measured one and its dE/dP 7 meV per GPa, though a soft crystal's error per GPa can be many times that, and those tests say nothing of a magnet's slopes."}, "notes": ["The slopes leave out spin–orbit coupling, which can change them.", "The remaining notes are on the crystal's structure and ground state.", "The gap in r²SCAN+U may be too narrow, but a U on Mo or W can also open a gap in a crystal that is really a metal.", "The magnetic orders were compared without spin–orbit coupling, which is strong on W, and can change which is lowest.", "r²SCAN+U can choose the wrong magnetic order, or give one to a crystal that really has none.", "With a U, an order of the d orbitals can distort a crystal far more than it really does."], "caution": "Some of these results are doubtful; see the notes after them.", "values": {"gap_slope_with_pressure_meV_per_GPa": 7.5, "gap_slope_with_log_volume_eV": -0.45, "least_direct_gap_slope_with_log_volume_eV": 0.51, "log_moment_slope_with_log_volume": 0.14, "hydrostatic_bulk_modulus_GPa": 59.9}, "structure": {"cell": {"a": 8.567, "b": 8.569, "c": 8.826, "alpha": 61.15, "beta": 89.96, "gamma": 60.05}, "sites": [["V", "1a", 0, 0, 0], ["W", "1a", 0.2885, 0.4285, 0.8613], ["W", "1a", 0.4982, 0.9923, 0.5044], ["W", "1a", 0.7822, 0.437, 0.352], ["P", "1a", 0.1055, 0.5028, 0.1789], ["P", "1a", 0.1741, 0.9303, 0.684], ["P", "1a", 0.3916, 0.9291, 0.1793], ["P", "1a", 0.6177, 0.206, 0.6836], ["P", "1a", 0.6713, 0.2181, 0.1748], ["P", "1a", 0.8925, 0.4948, 0.6825], ["O", "1a", 0.0162, 0.1384, 0.5092], ["O", "1a", 0.0852, 0.4622, 0.7124], ["O", "1a", 0.111, 0.6828, 0.1583], ["O", "1a", 0.1375, 0.4848, 0.0111], ["O", "1a", 0.1663, 0.9378, 0.8491], ["O", "1a", 0.1753, 0.7435, 0.6982], ["O", "1a", 0.199, 0.972, 0.1435], ["O", "1a", 0.2591, 0.2854, 0.3512], ["O", "1a", 0.3648, 0.8993, 0.6519], ["O", "1a", 0.3998, 0.1167, 0.0337], ["O", "1a", 0.4512, 0.8893, 0.366], ["O", "1a", 0.4527, 0.3568, 0.7279], ["O", "1a", 0.4894, 0.3979, 0.0105], ["O", "1a", 0.5504, 0.0883, 0.6494], ["O", "1a", 0.5503, 0.7277, 0.188], ["O", "1a", 0.6228, 0.098, 0.3435], ["O", "1a", 0.6291, 0.3615, 0.5066], ["O", "1a", 0.7283, 0.3412, 0.2187], ["O", "1a", 0.7436, 0.7125, 0.6563], ["O", "1a", 0.7993, 0.0453, 0.8387], ["O", "1a", 0.8287, 0.0585, 0.1488], ["O", "1a", 0.8485, 0.5164, 0.4981], ["O", "1a", 0.8814, 0.3202, 0.8324], ["O", "1a", 0.9124, 0.5365, 0.1855]], "relaxed_in": "r²SCAN+U (U = 1 eV on V and 3 eV on W)", "starting_structure": "a calculated one from the Materials Project"}, "ground_state": {"method": "r²SCAN+U", "program": "dft", "energy_above_hull_meV_per_atom": 3, "band_gap_eV": 1.23, "band_gap_with_spin_orbit_eV": 1.19, "magnetic_order": "ferromagnetic", "kind_of_order_is_decided_in_this_method": false}, "notes_on_the_results": {"notes": ["With 2% less and more volume (steps of 0.02 in ln V), and the shape and atoms relaxed, in the same magnetic order, the pressure changes by +1.20 and −1.19 GPa, which is a bulk modulus of 59.9 GPa. Each 1% of volume changes a by 0.26%, b by 0.29% and c by 0.35%, and the angles too.", "The r²SCAN+U gap changes by +7 meV when squeezed and by −10 meV when stretched, so dE/d ln V is −0.45 eV and dE/dP is 7.5 meV per GPa.", "The least direct gap changes by −11 meV when squeezed and by +10 meV when stretched, so its dE/d ln V is 0.51 eV and its dE/dP is −8.4 meV per GPa.", "The integral of the spin density's size, which is 0.16 μB per atom, changes by −0.21% when squeezed and by +0.36% when stretched, so d ln m/d ln V is 0.14. The net moment doesn't change.", "A slope of under 1 eV in the volume is within the method's error, so even its sign is unsure.", "The remaining notes are on the crystal's structure and ground state.", "The crystal's relaxation began in space group R3 with 34 atoms in the primitive cell, and didn't keep that symmetry.", "The magnetic order is undecided, since an order that lay near or below parallel spins in rougher runs has no final run on this structure."]}, "run_times": {"this_property": ["r²SCAN+U relaxation in a fixed cell, 9 runs (68 atoms, 60 k-points, spin-polarised): from 16 min (7 steps) to 37 min (9 steps) on 16 vCPUs (AMD EPYC), summing to 3.6 h.", "r²SCAN+U single point, 3 runs (34 atoms, 108 k-points, spin-polarised): 2.0 to 2.5 min each on 16 vCPUs (AMD EPYC), summing to 6.8 min.", "r²SCAN+U single point with band energies, 3 runs (34 atoms, 108 k-points, spin-polarised): from 2.6 min to 3.0 min (both of those: bands at 48 k-points) on 16 vCPUs (AMD EPYC), summing to 8.6 min.", "Together these used 62 vCPU-hours."]}}